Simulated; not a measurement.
{"formula": "BaMg2Sb2", "space_group": "P-3m1", "property": "effective masses", "method": {"name": "r²SCAN+rVV10 without spin–orbit coupling or phonons, as the bare bands' conductivity masses, averaged over each edge's carriers at 300 K", "program": "The DFT code and BoltzTraP2 26.3.1", "known_error": "In our tests against HSE06 with spin–orbit coupling, r²SCAN's mean masses were 8% off for the electrons of 12 semiconductors and 13% off for the holes of nine, which were mostly too light."}, "notes": ["A carrier's mass is the harmonic mean over directions.", "The distance to the next band is the least at one k-point, among the states within 0.1 eV of the edge.", "Spin–orbit coupling on its heavy atoms can change the masses markedly.", "Spin–orbit coupling splits a degenerate valence top, and can make the holes' density-of-states mass lighter.", "The remaining notes are on the crystal's structure and ground state.", "Without spin–orbit coupling, a narrow gap in r²SCAN+rVV10 of a compound of Sb, Te, Hg or Tl can be too wide as well as too narrow.", "With spin–orbit coupling a gap in r²SCAN+rVV10 is usually too narrow, so it needn't be nearer the real one than the gap without."], "caution": "The crystal's structure or ground state is in some doubt; see the notes after the results.", "structure": {"cell": {"a": 4.773, "c": 8.144}, "sites": [["Ba", "1a", 0, 0, 0], ["Mg", "2d", "1/3", "2/3", 0.3764], ["Sb", "2d", "1/3", "2/3", 0.7315]], "relaxed_in": "r²SCAN+rVV10", "starting_structure": "a measured one from the Crystallography Open Database"}, "values": {"electron_mass_mₑ": 0.36, "electron_masses_by_direction_mₑ": {"in the ab plane": 0.26, "along c": 1.7}, "electron_density_of_states_mass_mₑ": 1.3, "effective_density_of_conduction_states_at_300_K_per_cm3": 3.6e+19, "conduction_bottom_at": "M", "distance_to_the_next_conduction_band_eV": 1.44, "hole_mass_mₑ": 0.48, "hole_masses_by_direction_mₑ": {"in the ab plane": 0.42, "along c": 0.66}, "hole_density_of_states_mass_mₑ": 0.98, "effective_density_of_valence_states_at_300_K_per_cm3": 2.4e+19, "valence_top_at": "Γ", "distance_to_the_next_valence_band_eV": 0.0}, "ground_state": {"method": "r²SCAN+rVV10", "program": "dft", "energy_above_hull_meV_per_atom": 0, "magnetic_order": "none"}, "notes_on_the_results": {"notes": ["Two bands meet at the valence top.", "The remaining notes are on the crystal's structure and ground state.", "Learned potentials relaxed some other structures of this formula and put them higher, and DFT didn't calculate them, so one may still be lower."]}, "run_times": {"this_property": ["r²SCAN+rVV10 single point with band energies (5 atoms, 75 k-points, bands at 44 k-points): 5 s on 4 vCPUs (AMD EPYC).", "r²SCAN+rVV10 single point with band energies, 5 runs (5 atoms, 75 k-points): from 4 s (bands at 212 k-points) to 12 s (bands at 251 k-points) on 16 vCPUs, summing to 35 s.", "BoltzTraP2, band interpolation and Boltzmann transport (5 atoms, 4 bands, 724 irreducible k-points): 31 s on 4 vCPUs (Intel Xeon).", "Together these used 12 vCPU-minutes."]}}